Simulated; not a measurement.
{"fragment": "H", "formula": "H", "covered_by": "H*, 28 in the cell, or 19.2 a nm²", "face": "θ-CuAl₂(001)", "about": "Part of a network of reactions for the thermal atomic layer deposition of CuAl2 on itself. The slab was cut from the crystal at rev-vdW-DF2's lattice (a = 6.044, c = 4.870 Å), and is 7.1 Å thick, with its lowest 55% of atoms held and Al outermost. In rev-vdW-DF2 it had the lowest surface energy of 29 endings of 9 low-index faces that aren't polar, each in its smallest cell, at chemical potentials midway between those of the film's equilibria with its two neighbouring solids. In rev-vdW-DF2's tests of this slab with Cl, CO and an adatom, a finer k-mesh than the energies' moved an energy of adsorption by up to 0.07 eV (5.8%), a wider cell (where the site was the same) by 0.02 eV (1.8%), and more held layers by 0.10 eV (8.0%), where the percentages are of those energies' mean size. The film is taken to be this form of the crystal, though it may grow in another, or be amorphous.", "method": "Plane-wave PAW DFT in our DFT code. rev-vdW-DF2 made the structures and vibrations, from starts that learned potentials proposed, and r²SCAN+rVV10, optB88-vdW and RPBE are single points on those structures. optB88-vdW is close kin to rev-vdW-DF2, so their agreement shows little. RPBE has no dispersion, so it binds large fragments too weakly, to the slab and to each other. A star marks what is adsorbed. Energies are electronic, with no zero-point energy unless they say so. PET-MAD ran with D3 dispersion. The slab is Al64Cu24, with its lowest 48 atoms held, in a cell of 1.46 nm² by 22.5 Å, with a dipole correction. Its k-mesh is 3×3 for structures and 3×3 for energies, which are extrapolated from a Gaussian smearing of 0.2 eV. Each energy had a search for lower electronic states. rev-vdW-DF2's also tested for a magnet, and the other methods have spin only where it found one. In a bond or a structure the slab's atoms are marked (s) and the layer's (l), and z is from the slab's highest atom under the layer alone. Atoms count as bonded within 1.22 times the sum of their covalent radii plus 0.1 Å, and hollows of different stacking aren't told apart. Wavenumbers are with the slab held still, so by the reduced mass the stretch of a bond to one of its atoms is too low, by up to about half where that atom is much the lighter. The layer is held still too, so the stretch of a heavy atom's bond to one of its light atoms can be several times too low. The layer's copies are spectators, and whatever the equation names is added to them. Every structure has that same count, which stay whole on the slab but are arranged anew, and its energy is taken against the layer alone, as its own search arranged it, which needn't be the lowest way. What is added can squeeze the spectators into the rest of a small cell, which can cost more than on a wide face at this coverage. Only a metal atom that is added, bare or in a complex, may bond to spectators, and not if one of its ligands is their like. Any other bond to one counts as another species, and so as another step. Whether such a layer would form, or last at a process's temperature, isn't tested here.", "the_layer_alone_in_rev-vdW-DF2": {"copies_by_their_bonds": {"H to 1 Al": 16, "H to 2 Al": 12}, "copies_under_a_slab_atom": 4}, "known_errors": ["Against 9 binding energies of H, O and small molecules on Ru, Rh and Ir, derived from measurements, the mean absolute error was 0.33 eV (29% of the mean size) in rev-vdW-DF2, 0.49 (43%) in r²SCAN+rVV10, 0.33 (29%) in optB88-vdW and 0.29 (25%) in RPBE. In rev-vdW-DF2, all of them were too strong. RPBE's error is mostly that of NH₃ and two alkanes, which it binds too weakly or not at all. In rev-vdW-DF2, 7 differences between them of over 0.2 eV (0.61 on average) were 25% off, and 100% had the right sign. So rev-vdW-DF2 missed our pass mark (0.2 eV and 25%, with differences under 50% off and 85% right in sign). Trends between faces are barely tested. No measured case had a halogen, a precursor or a large ligand, or was on Mo or a compound.", "That check is of clean faces. Among spectators only two values were checked, water's binding among O on Ru and CO's barrier to burning among O on Rh (with 0.44 of a layer, against the measured 0.5), and the mean absolute error was 0.18 eV (20% of the mean size) in rev-vdW-DF2, 0.33 (37%) in r²SCAN+rVV10, 0.18 (21%) in optB88-vdW and 0.27 (30%) in RPBE. These are too few for a pass.", "A lower arrangement may exist. A fragment that is no step's reactant has seldom had such a start.", "Of 161 random states and tops on covered faces, a search twice as long from another seed found one lower by over 0.1 eV for 29 (18%), by 1.12 eV at most, and only a higher one for 25. It found one for 1 of the 2 that had none.", "In 14 random cases with no spin in the narrower cells, VASP's r²SCAN+rVV10 gave the saddles' heights over their two ends within 0.008 eV of this program's on average (1.0% of their mean size), and 0.04 eV at worst."], "search": "The learned potential PET-MAD relaxed 120 starts, and then 64 changes to the lowest. Some were set aside, as it bonded to a spectator (6 starts); a spectator rose out of contact with the slab (2 starts); one of the slab's atoms left its site (1 start). Another learned potential relaxed the lowest again. DFT relaxed 5 of the proposed structures.", "reaction": "0.5 H2(g) → H*", "its_energy_eV": {"covered": {"rev-vdW-DF2": -0.09, "r²SCAN+rVV10": -0.11, "optB88-vdW": -0.16, "RPBE": 0.15, "range": "0.31 eV, 243% of their mean size (0.07 eV without RPBE)", "signs": "differ, but only by RPBE's"}, "clean": {"rev-vdW-DF2": -0.09, "r²SCAN+rVV10": -0.07, "optB88-vdW": -0.14, "RPBE": -0.03}}, "rise_from_the_clean_face_eV": {"rev-vdW-DF2": 0.0, "r²SCAN+rVV10": -0.04, "optB88-vdW": -0.02, "RPBE": 0.18, "range": "0.22 eV, of values near zero (0.04 eV without RPBE)", "signs": "differ, but only by RPBE's"}, "in_rev-vdW-DF2": {"bonded": "H to 2 Al", "bonded_on_the_clean_face": "H to 1 Al", "bonds_to_the_slab_Å": {"H1–Al(s)": [1.72, 1.72]}, "bader_charge_e": -0.84, "work_function_eV": {"the_layer_alone": 5.97, "with_it": 5.95}, "wavenumbers_cm-1": "553 628 1712", "to_the_nearest_spectators_Å": ["H1–H(l) 2.38", "H1–H(l) 2.52", "H1–H(l) 2.53"], "structure_Å": "H1 0.00 0.00 -0.01; Al(s) -1.24 -1.20 0.00; Al(s) 1.20 1.24 0.00; H(l) -0.02 0.02 -2.39; H(l) 1.43 -1.41 1.51; H(l) -1.44 1.41 1.51"}, "run_times": ["a search for a fragment's layers with the learned potential PET-MAD (123 atoms): 1,637 s on 16 vCPUs (AMD EPYC).", "anneals by molecular dynamics, and relaxations with a learned potential, and not DFT (116 atoms): 111 s on one shared H100.", "relaxations with a learned potential, and not DFT, 2 runs (116 to 117 atoms): 1 s each on one shared H100.", "rev-vdW-DF2 relaxation of a slab in our DFT code, 10 runs (116 to 117 atoms): 55 to 454 s each on 16 vCPUs (AMD EPYC, Intel Xeon).", "rev-vdW-DF2 single point on a slab in our DFT code, with a search for lower electronic states, 4 runs (116 to 117 atoms): 59 to 483 s each on 16 vCPUs (AMD EPYC, Intel Xeon).", "a search for a fragment's poses with the learned potential PET-MAD (89 atoms): 40 s on 16 vCPUs (AMD EPYC).", "a search for a fragment's poses among spectators with the learned potential PET-MAD (117 atoms): 610 s on 16 vCPUs (AMD EPYC).", "r²SCAN+rVV10 single point on a slab in our DFT code, with a search for lower electronic states, 2 runs (116 to 117 atoms): 101 to 284 s each on 16 vCPUs (AMD EPYC, Intel Xeon).", "optB88-vdW single point on a slab in our DFT code, with a search for lower electronic states, 2 runs (116 to 117 atoms): 28 to 64 s each on 16 vCPUs (AMD EPYC, Intel Xeon).", "RPBE single point on a slab in our DFT code, with a search for lower electronic states, 2 runs (116 to 117 atoms): 24 to 27 s each on 16 vCPUs (AMD EPYC).", "rev-vdW-DF2 force constants of an adsorbate by finite differences in our DFT code (117 atoms): 161 s on 16 vCPUs (AMD EPYC)."]}